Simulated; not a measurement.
{"formula": "Tl2AlF5", "space_group": "Cmcm", "property": "relaxed structure and formation energy", "method": {"name": "r²SCAN", "program": "our DFT code", "known_error": "On oxides and halides in our tests, it missed measured formation enthalpies by 0.07 eV per atom and volumes by 1% on average. Its competing phases and elements may have used any of our builds. Put on one zero, their energies agreed within 0.13 meV per atom in nine of ten, but about one magnetic run in fifty ended in another state."}, "notes": ["A learned potential took the relaxation's first steps, and DFT finished it. No distortion of lower symmetry was looked for, except any that an order of spins or orbitals brings, so the crystal may be unstable against one.", "The values with spin–orbit coupling rest on a further run, with no atom moved. All the others leave it out. In our tests on six compounds, our DFT code and VASP differed by 0.01 eV per atom on average in the coupling's effect on the formation energy.", "The hull is built from a list of measured and predicted phases of these elements, in the same method. Most of those were relaxed by a learned potential and then loosely by DFT, which in a few left the potential's cell as it was.", "Without spin–orbit coupling, which lowers free atoms of Tl, Pb, Bi and Po, the cohesive energy is too high.", "A label such as F1 counts that element's sites, in the structure's order.", "The formation energy is relative to hcp Tl, fcc Al and F₂ molecules.", "The relaxed crystal is itself among the listed phases, one from the Materials Project.", "Without spin–orbit coupling, the gap in r²SCAN of a halide of Tl or Pb is typically about 10% too narrow.", "With spin–orbit coupling a gap in r²SCAN is usually too narrow, so it needn't be nearer the real one than the gap without."], "caution": "Some of these results are doubtful; see the notes after them.", "values": {"formation_energy_eV_per_atom": -2.921, "energy_above_hull_meV_per_atom": 12, "cohesive_energy_eV_per_atom": 4.44, "band_gap_eV": 4.25, "density_g_per_cm3": 6.06, "volume_Å3_per_atom": 18.17, "magnetic_order": "none", "formation_energy_with_spin_orbit_eV_per_atom": -2.87, "band_gap_with_spin_orbit_eV": 4.11, "dimensions_of_bonding": 3, "is_polar": false, "nearest_neighbours_Å": {"Al–F": 1.79, "Tl–F": 2.9}, "neighbours": {"Tl": "10 F at 2.90 to 3.14 Å", "Al": "6 F (4 at 1.79 and 2 at 1.86 Å) [AlF₆ octahedron]", "F1": "2 Al at 1.86 Å (178° apart) and 4 Tl (2 at 3.10 and 2 at 3.14 Å)", "F2": "1 Al at 1.79 Å and 4 Tl (2 at 2.91 and 2 at 2.93 Å)", "F3": "1 Al at 1.79 Å and 4 Tl (2 at 2.90 and 2 at 2.94 Å)"}, "shortest_distances_of_other_pairs_Å": {"Tl–Al": 3.63, "Al–Al": 3.73, "Tl–Tl": 3.73}, "lowest_mixture_of_other_formulas": [{"formula": "Tl3AlF6", "space_group": "Pnma", "share_of_atoms": 0.625, "formation_energy_eV_per_atom": -2.735, "structure_is_by_analogy": true}, {"formula": "TlAlF4", "space_group": "C2/c", "share_of_atoms": 0.375, "formation_energy_eV_per_atom": -3.263, "structure_is_from": "the Materials Project"}], "energy_above_that_mixture_meV_per_atom": 12}, "measured": ["Measured: volume 19.32 Å³/atom (diffraction)."], "structure": {"cell": {"a": 8.831, "b": 8.832, "c": 7.456}, "sites": [["Tl", "8g", 0.2494, 0.2521, 0.25], ["Al", "4a", 0, 0, 0], ["F", "4c", 0, 0.0043, 0.25], ["F", "8e", 0.203, 0, 0], ["F", "8f", 0, 0.203, 0.5049]], "relaxed_in": "r²SCAN", "before_relaxation": {"source": "a calculated one from the Materials Project", "space_group": "Cmcm", "cell": {"a": 8.804, "b": 8.83, "c": 7.428}, "sites": [["Tl", "8g", 0.2471, 0.2595, 0.25], ["Al", "4a", 0, 0, 0], ["F", "4c", 0, 0.0163, 0.25], ["F", "8e", 0.2038, 0, 0], ["F", "8f", 0, 0.2026, 0.519]]}}, "notes_on_the_results": {"notes": ["The crystal's structure is within 0.1 Å of space group P4/mmm.", "Through its 10 F, Tl shares faces with 6 Tl and 4 Al, and corners with 10 Tl. Through its 6 F, Al shares faces with 8 Tl, and corners with 2 Al (Al–F–Al 178°).", "No moments survive from a start with parallel spins.", "Whether the band gap is direct is left open, since the calculated cell is nearly 2 copies of a smaller one, whose bands it folds together."]}, "run_times": {"relaxation_and_ground_state": ["The learned potential PET-MAD, first guess at the structure, which DFT may not use (16 atoms): 20 s on 4 vCPUs (AMD EPYC).", "Our DFT code, r²SCAN single point, 2 runs (16 atoms, 32 k-points): 12 s and 15 s (spin-polarised) on 4 vCPUs (AMD EPYC).", "Our DFT code, r²SCAN relaxation (16 atoms, 32 k-points, 10 steps): 26 s on 4 vCPUs (AMD EPYC).", "Our DFT code, r²SCAN relaxation (16 atoms, 144 k-points, 2 steps): 12 s on 16 vCPUs (AMD EPYC).", "Our DFT code, r²SCAN single point with band energies (16 atoms, 32 k-points, bands at 57 k-points): 9 s on 16 vCPUs (AMD EPYC).", "Our DFT code, r²SCAN single point with band energies (16 atoms, 32 k-points, bands at 8 k-points): 13 s on 4 vCPUs (AMD EPYC).", "Our DFT code, r²SCAN+SOC single point with band energies, 2 runs (16 atoms, 32 k-points): 11 s (bands at 11 k-points) and 14 s (with a search for the band edges over many further k-points) on 16 vCPUs (AMD EPYC).", "Together these used 18 vCPU-minutes."]}}